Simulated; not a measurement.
{"step": "P2* → 2 P*", "face": "RhAl(110)", "about": "Part of a survey of atoms and small clusters of C, B, Si and P, some with N or O, which a precursor or co-reactant might leave in the thermal atomic layer deposition of RhAl on itself. The slab was cut from the crystal at rev-vdW-DF2's lattice (a = 2.990 Å), and is 6.4 Å thick, with its lowest 50% of atoms held and Al and Rh outermost. In rev-vdW-DF2 it had the lowest surface energy of 8 endings of 5 low-index faces that aren't polar, each in its smallest cell, at chemical potentials midway between those of the film's equilibria with its two neighbouring solids. In rev-vdW-DF2's tests of this slab with Cl, CO and an adatom, a finer k-mesh than the energies' moved an energy of adsorption by up to 0.04 eV (2.3%), a wider cell (where the site was the same) by 0.009 eV (0.5%), and more held layers by 0.06 eV (3.7%), where the percentages are of those energies' mean size.", "method": "Plane-wave PAW DFT in our DFT code. rev-vdW-DF2 made the structures and vibrations, from starts that learned potentials proposed, and r²SCAN+rVV10, optB88-vdW and RPBE are single points on those structures. optB88-vdW is close kin to rev-vdW-DF2, so their agreement shows little, and RPBE has no dispersion, so it binds large fragments too weakly. A star marks what is adsorbed. Each fragment is alone in its cell on a clean face, where a film that grows is crowded and rough. Energies are electronic, with no zero-point energy unless they say so. The slab is Al32Rh32, with its lowest 32 atoms held, in a cell of 1.01 nm² by 22.5 Å, with a dipole correction. Its k-mesh is 2×2 shifted for structures and 3×3 for energies, which are extrapolated from a Gaussian smearing of 0.2 eV. Each energy had a search for lower electronic states. rev-vdW-DF2's also tested for a magnet, and the other methods have spin only where it found one. Wavenumbers are with the slab held still, so by the reduced mass the stretch of a bond to one of its atoms is too low, by up to about half where that atom is much the lighter. Reactants and products are each at their lowest found, and apart, from runs that aren't among those timed here. Atoms count as bonded within 1.22 times the sum of their covalent radii plus 0.1 Å, and hollows of different stacking aren't told apart.", "search": "The learned potential PET-MAD began 18 scans and 40 guesses with the bonds half made, and refined the lowest, which it also tried at 24 other places. Another learned potential climbed from 32 copies of the lowest tops. DFT tried 4 of the lowest paths, and a lower one may exist. Moves between sites and conformers are taken to be faster than the step. One calculator jumped between all these structures, which is the likely cause of any warning on its trajectory's energy.", "known_errors": ["Against 15 barriers of small molecules on Ru, Rh, Ir and NiAl, derived from measurements (three are those of functionals that match molecular beams, one of them RPBE), the mean absolute error was 0.41 eV (46% of the mean size) in rev-vdW-DF2, 0.50 (55%) in r²SCAN+rVV10, 0.35 (39%) in optB88-vdW and 0.16 (18%) in RPBE. On average rev-vdW-DF2 put the 7 from the gas 0.56 eV (77%) too low, the 5 splittings on the surface 0.29 eV (31%) too low and the 3 recombinations 0.28 eV (22%) too high. In rev-vdW-DF2, 29 differences between them of over 0.2 eV (0.87 on average) were 58% off, and 86% had the right sign. So rev-vdW-DF2 missed our pass mark (0.2 eV and 25%, with differences under 50% off and 85% right in sign). RPBE met it. Trends between faces are barely tested. No measured case had a halogen, a precursor or a large ligand, or was on Mo or a silicide.", "No measured case had B, Si, P, a bare cluster or a C–C scission, and the error in an energy of formation grows with each atom.", "A random 162 steps were searched again on PET-MAD alone, about three times as hard and from another seed. In rev-vdW-DF2 its top was over 0.1 eV lower (about 14% of a typical barrier) in 24, and that much higher in 11. Only 10 of the lower ones were converged saddles that lead to the products, and those were at most 0.5 eV lower.", "As a test of the program alone, VASP made r²SCAN+rVV10 single points on the same structures for 1099 steps of smaller fragments without spin. Its barriers differed from our DFT code's by a mean 0.004 eV (0.6% of their mean size), and by at most 0.03."], "outcome": "The top is a saddle that was converged on DFT's forces, with a negative curvature along its mode. DFT relaxations from its two sides gave the structures before and after it. Those could stop at 0.05 eV/Å, so either may be a shelf and no true minimum.", "top_above_the_reactants_eV": {"rev-vdW-DF2": 0.82, "r²SCAN+rVV10": 0.79, "optB88-vdW": 0.74, "RPBE": 0.86, "range": "0.12 eV, 15% of their mean size (0.08 eV without RPBE)"}, "reaction_energy_eV": {"rev-vdW-DF2": 0.32, "r²SCAN+rVV10": 0.15, "optB88-vdW": 0.23, "RPBE": 0.33, "range": "0.18 eV, 70% of their mean size (0.17 eV without RPBE)", "signs": "agree"}, "rates": {"about": "By transition-state theory, at kT/h over the highest in free energy of the top and the two sides, with no tunnelling, diffusion or count of equivalent paths. Where two fragments meet, a constant is per site, and is to be multiplied by both coverages. The adsorbate's atoms vibrate harmonically on a rigid slab, with imaginary modes and those under 50 cm⁻¹ raised to that, which understates the entropy of what is loosely bound.", "°C": [200, 300, 400], "forward": {"rev-vdW-DF2_zero_point_change_to_the_top_eV": -0.01, "rev-vdW-DF2_prefactor_over_the_top_at_300_°C_per_s": "4.0e+12", "log10_rate_constant_per_s": {"rev-vdW-DF2": [3.9, 5.4, 6.5], "r²SCAN+rVV10": [4.2, 5.7, 6.7], "optB88-vdW": [4.8, 6.1, 7.1], "RPBE": [3.5, 5.1, 6.2], "range": [1.3, 1.0, 0.9], "range_without_RPBE": [0.9, 0.7, 0.6]}}, "backward": {"rev-vdW-DF2_zero_point_change_to_the_top_eV": -0.01, "rev-vdW-DF2_prefactor_over_the_top_at_300_°C_per_s": "3.2e+12", "log10_rate_constant_per_s": {"rev-vdW-DF2": [7.2, 8.1, 8.8], "r²SCAN+rVV10": [5.7, 6.9, 7.7], "optB88-vdW": [7.1, 8.1, 8.7], "RPBE": [6.9, 7.9, 8.6], "range": [1.5, 1.2, 1.1], "range_without_RPBE": [1.5, 1.2, 1.1]}}}, "in_rev-vdW-DF2": {"apart": {"P2*": "P to 1 Al and 2 Rh (×2)", "P*": "P to 2 Al and 2 Rh"}, "along_the_path": {"before": {"eV_against_the_top_on_the_structures_mesh": -0.65, "parting_P1–P2_Å": 2.21, "bonded": "P to 2 Al and 1 Rh; P to 2 Al and 2 Rh"}, "top": {"eV_against_the_top_on_the_structures_mesh": 0.0, "parting_P1–P2_Å": 3.96, "bonded": "P to 2 Al and 2 Rh; P to 2 Al and 1 Rh"}, "after": {"eV_against_the_top_on_the_structures_mesh": -0.63, "parting_P1–P2_Å": 5.17, "bonded": "P to 2 Al and 2 Rh (×2)"}}, "at_the_top": {"bonds_to_the_slab_Å": {"P1–Al(s)": [2.32, 2.33], "P1–Rh(s)": [2.55, 2.69], "P2–Rh(s)": [2.26], "P2–Al(s)": [2.33, 2.98]}, "bader_charge_e": -1.6, "bader_charges_e": {"P1": -1.01, "P2": -0.59}, "work_function_eV": {"clean": 5.05, "with_it": 5.22}, "d_band_centre_of_the_bonded_atoms_when_clean_eV": -1.61, "largest_move_of_a_slab_atom_Å": 0.22, "wavenumbers_cm-1": "113i 110 223 268 298 334", "structure_Å": "P1 0.00 0.00 1.54; P2 3.96 0.01 1.70; Al(s) 1.05 1.33 -0.07; Al(s) -0.82 -1.50 -0.04; Rh(s) 1.81 -1.19 -0.05; Rh(s) -1.59 1.09 -0.12; Al(s) 6.17 1.09 0.02; Al(s) 4.47 -1.47 -0.04; Rh(s) 3.55 1.22 -0.16"}}, "doubts": ["Some of these results are doubtful; see the notes after them."], "notes_on_the_results": {"doubts": ["P2* has P and P 2.50 Å apart, well beyond a single bond, so they're neighbours with at most a weak bond, and parting them may be no more than a hop."]}, "run_times": ["a search for a fragment's poses with the learned potential PET-MAD (66 atoms): 74 s on 16 vCPUs (AMD EPYC).", "a search for a step's saddles with the learned potential PET-MAD (66 atoms): 885 s on 16 vCPUs (Intel Xeon).", "rev-vdW-DF2 search for a saddle and its ends in our DFT code, with the learned potential PET-MAD choosing the steps, 2 runs (66 atoms): 223 to 605 s each on 16 vCPUs (AMD EPYC).", "rev-vdW-DF2 relaxation of a slab in our DFT code (64 atoms): 21 s on 16 vCPUs (AMD EPYC).", "rev-vdW-DF2 single point on a slab in our DFT code, with a search for lower electronic states, 3 runs (64 to 66 atoms): 12 to 231 s each on 16 vCPUs (AMD EPYC, Intel Xeon).", "r²SCAN+rVV10 single point on a slab in our DFT code, with a search for lower electronic states, 2 runs (64 to 66 atoms): 55 to 118 s each on 16 vCPUs (AMD EPYC, Intel Xeon).", "optB88-vdW single point on a slab in our DFT code, with a search for lower electronic states, 2 runs (64 to 66 atoms): 19 to 33 s each on 16 vCPUs (AMD EPYC).", "RPBE single point on a slab in our DFT code, with a search for lower electronic states, 2 runs (64 to 66 atoms): 16 to 44 s each on 16 vCPUs (AMD EPYC, Intel Xeon).", "searches for saddles and their ends with a learned potential, and not DFT (66 atoms): 4 s on one shared H100.", "rev-vdW-DF2 force constants of an adsorbate by finite differences in our DFT code (66 atoms): 281 s on 16 vCPUs (Intel Xeon)."]}